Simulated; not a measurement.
{"formula": "Nb4AuSiC2", "space_group": "P-6m2", "property": "optical response and colour of a metal", "method": {"name": "r²SCAN", "program": "dft", "known_error": "In our tests on 21 metals, its reflectance near 633 nm missed the measured one by 4 percentage points in the median, but by 19 to 28 in copper, TiN and AuAl₂, and in an earlier test by 38 in VN."}, "notes": ["The spectrum is that of independent particles, without local fields or spin–orbit coupling. The free electrons' damping isn't calculated, but taken as 0.1 eV. The transitions between bands are smeared by 0.1 eV, and their lifetimes, which would smooth peaks and dips, are left out.", "A reflectance is a flat surface's at normal incidence, and the colour is that of its mirror reflection in daylight. They and ε are means over polarisations. The film is free-standing and has that mean ε, and the sunlight is AM1.5G. The sphere is far smaller than the wavelength, and a value for a range is a mean over photon energy. The dip is the lowest clear local minimum from 390 to 750 nm, and its place is only rough.", "The lowest plasmon is taken as the first energy at which ε₁ rises through zero with an ε₂ under 2, or under 5 if that zero is sharp. The strongest peak of energy loss can lie far higher. Over 8 eV ε₁ often grazes zero, so the plasmon can be many eV wide, and another zero could have counted. Its energy hasn't been tested against measurement."], "structure": {"cell": {"a": 3.22, "c": 12.917}, "sites": [["Nb", "2g", 0, 0, 0.3536], ["Nb", "2h", "1/3", "2/3", 0.172], ["Au", "1a", 0, 0, 0], ["Si", "1d", "1/3", "2/3", 0.5], ["C", "2i", "2/3", "1/3", 0.2596]], "relaxed_in": "r²SCAN", "starting_structure": "a calculated one from the Open Quantum Materials Database"}, "values": {"unscreened_plasma_energy_of_free_electrons_eV": 3.28, "least_unscreened_plasma_energy_over_polarisations_eV": 2.72, "polarisation_of_plasmon_and_onset": "across c", "lowest_plasmon_eV": 19.21, "interband_onset_eV": null, "reflectance_percent": {"450 nm": 48, "550 nm": 50, "633 nm": 53, "650 nm": 53}, "permittivity_at_633_nm": {"ε1": 1.8, "ε2": 21}, "dip_in_reflectance": {"wavelength_nm": 440, "reflectance_percent": 47}, "interband_ε2": {"0.5 eV": 46, "0.75 eV": 52, "1 eV": 51, "1.25 eV": 45, "1.5 eV": 29, "2 eV": 20, "3 eV": 19, "5 eV": 10}, "colour_CIELAB": {"L*": 76, "a*": 1, "b*": 2, "C*": 2}, "sunlight_absorbed_by_an_opaque_piece_percent": 42, "daylight_through_a_10_nm_film_percent": 23, "width_of_hyperbolic_range_eV": 0.0, "absorption_of_a_small_sphere_in_water_um2_per_um3": {"400 to 700 nm": 13, "700 to 1350 nm": 4.4}, "mean_interband_ε2_from_800_to_2500_nm": 47}, "ground_state": {"method": "r²SCAN", "program": "dft", "energy_above_hull_meV_per_atom": 100, "magnetic_order": "none"}, "notes_on_the_results": {"notes": ["The free electrons' plasma energy is 3.28 eV (3.5 across c and 2.7 along c). The plasmon is given for light polarised across c, where the crystal conducts best. That polarisation's ε₁ first rises through zero at 0.46 eV, but with an ε₂ of 48 that is too damped to count as a plasmon. The lowest zero that is sharp, or has little loss, is the plasmon at 19.21 eV.", "Up to 8 eV, the mean ε₂ of the transitions between bands has a local peak of 51 at 0.8 eV. For light polarised across c, the ε₂ of the transitions between bands is already over 1 at 0.3 eV, the lowest energy that is looked at, so no onset is given. A clear window, in which it stays under 1 just above the plasmon, is looked for only where the plasmon lies under 5 eV.", "At 633 nm, depending on the polarisation, it reflects 54% across c and 50% along c, a contrast of 4 points.", "The absorption of a small sphere of it in water has no strong, clear peak between 0.5 and 5 eV, but rises to 42 μm² per μm³ by 5 eV. The sphere's plasmon needs ε₁ near −3.5 and a small ε₂.", "From 4.84 eV to 6.53 eV, ε₁ is negative for one polarisation and positive for another, and that is the widest of several such stretches. But to count as hyperbolic it has to be larger in size than ε₂ in both, and no such range is 0.05 eV wide. Within that stretch it comes nearest at 5.68 eV, where ε is −0.99 + 9.8i across c and 3.1 + 9.5i along c."]}, "run_times": {"this_property": ["r²SCAN single point with independent-particle optics (8 atoms, 784 k-points, 99 bands, k·p interpolation between the k-points): 68 s on 4 vCPUs (AMD EPYC)."]}}